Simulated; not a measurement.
{"formula": "SrBi2O4", "space_group": "C2/m", "property": "a calculation that gave no result", "of": {"calculation": "a search for hops corrected by DFT", "settings": {"ion": "O", "by": "vacancy", "directions": 1}}, "method": {"name": "a search for hops corrected by DFT, for the crystal as relaxed in r²SCAN+rVV10", "program": "UPET 0.3.1, and the DFT code"}, "notes": ["The remaining notes are on the crystal's structure and ground state.", "Without spin–orbit coupling, a wide gap in r²SCAN+rVV10 of an oxide of Bi is typically within about 10% of the measured edge of absorption.", "With spin–orbit coupling a gap in r²SCAN+rVV10 is usually too narrow, so it needn't be nearer the real one than the gap without."], "structure": {"cell": {"a": 19.22, "b": 4.328, "c": 5.991, "beta": 93.55}, "sites": [["Sr", "4i", 0.2349, 0, 0.2605], ["Bi", "4i", 0.101, 0, 0.8121], ["Bi", "4i", 0.4248, 0, 0.7258], ["O", "4i", 0.0914, 0, 0.1713], ["O", "4i", 0.2056, 0, 0.8501], ["O", "4i", 0.3267, 0, 0.5764], ["O", "4i", 0.4057, 0, 0.0739]], "relaxed_in": "r²SCAN+rVV10", "starting_structure": "a calculated one from the Materials Project"}, "ground_state": {"method": "r²SCAN+rVV10", "program": "dft", "energy_above_hull_meV_per_atom": 0, "magnetic_order": "none"}, "notes_on_the_results": {"notes": ["No barrier is given for O by vacancies, since DFT didn't settle the saddle in 10 steps from the learned potential's structure. The search ran in the learned potential PET-OMat, in a supercell of 84 atoms that repeats every 12.0 Å, with the crystal's lattice held. The vacancy is made by removing O²⁻, against a uniform background charge. As the potential relaxes it in this supercell, without DFT, the vacancy is lowest at O4. It is 0.01 eV higher at O3, 0.10 eV higher at O1 and 0.20 eV higher at O2. In r²SCAN+rVV10, O3 is the lowest, and O4 is 0.05 eV higher, O2 is 0.19 eV higher and O1 is 0.21 eV higher. As DFT relaxed O2, an atom moved 1.1 Å, so its energy may be another form's. Energies are counted from the vacancy's lowest form, and the potential's values, in the same supercell, are in brackets. Those come from structures that the potential relaxed and DFT didn't. The vacancy's hops calculated in r²SCAN+rVV10 are one from O4 to O1, of 2.62 Å along ⟨021⟩, with its saddle at 0.31 eV (0.25); one from O3 to O1, of 3.02 Å, at 0.69 eV (0.51); one from O3 to O2, of 3.38 Å, at 1.40 eV (0.53). DFT's steps broke off before they had settled the saddle at 1.40 eV, so that energy is only the last step's, and is no result. The potential's own energies, on structures that it relaxed and DFT didn't, give 0.25 eV in this supercell. Taken as they stand, DFT's give a path along b at 0.31 eV. That figure comes from a run that broke down, so it is no result. Within one search, any second potential only recalculates the energies, with no atom moved, and its figures aren't given here."]}, "run_times": {"this_calculation": ["The learned potential PET-MAD, relaxations and nudged elastic bands for a vacancy's hops (83 atoms, at least 20 paths, minima and saddles relaxed again with 251 atoms): 69 min on 16 vCPUs (AMD EPYC).", "The learned potential PET-OMat, relaxations and nudged elastic bands for a vacancy's hops (83 atoms, at least 9 paths, minima and saddles relaxed again with 251 atoms): 20 min on 16 vCPUs (AMD EPYC).", "The learned potential PET-OMat, finite-difference Hessian to precondition DFT's steps, 7 runs (83 atoms): 51 to 67 s each on 4 vCPUs (AMD EPYC), summing to 7.1 min.", "r²SCAN+rVV10 single point, 36 runs (83 atoms, 1 k-point, charged cell): 9 to 26 s each on 16 vCPUs, summing to 7.7 min.", "Together these used 26 vCPU-hours."]}}